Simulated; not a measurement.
{"formula": "Ba2PbUS6", "space_group": "C2/m", "property": "orbital make-up of the electronic states", "method": {"name": "r²SCAN+rVV10, with Löwdin's projections of the states", "program": "our DFT code", "known_error": "In our tests on 61 crystals, our DFT code and VASP agreed within 0.05 eV on a centre and 1 point on a share nine times in ten, but another choice of orbitals often changes a share by 10 to 60% of itself, and typically moves a centre by 0.1 eV, or by 0.3 for an early metal's d and 0.7 for a metal's p."}, "notes": ["Our DFT code projects the states on free atoms' orbitals, made orthogonal by Löwdin's method, and our own script averages over energy, so counts and shares are approximate.", "A shell's centre is the mean energy of the middle 80% of its filled states, over all its element's atoms, and its marks are the means around their 10% and 90% points. Its count includes its share of the bonds, so a formally empty shell has one too.", "Energies are from the valence-band top, and states are counted down to −12 eV, or −17 for Ba 5p, Pb 6s, Pb 6p, U 6d and S 3p. A shell may have gaps between its marks, so its centre is a mean and needn't be a level. Weight in a distant band can pull a mark far out, and the centre too.", "In reality the 5f states of U are much changed by spin–orbit coupling and by correlation, which are left out, so their figures are only a rough guide.", "The shares of the highest filled and the lowest empty state are means over any states that are degenerate with them. Those within 0.3 eV can differ, since a flatter band nearby can outweigh that state.", "The rest of the states lies in shells that aren't named, such as most elements' outer s, or in no orbital, as between the atoms. Most metals' empty p shells aren't projected on, so their neighbours' counts and shares take in part of that weight.", "The empty d shell of Ba is projected on for the shares, and not for the counts.", "The d shells of Ba and U are wide enough to take in part of the neighbours' states, so their weight in the filled states can be too high.", "These states are calculated without spin–orbit coupling, which would split Ba 5p and Pb 6p.", "The remaining notes are on the crystal's structure and ground state.", "Without spin–orbit coupling, the gap in r²SCAN+rVV10 of a compound of Pb, Bi or Po can be far wider than the real one, as it is in PbTe and Bi₂Te₃.", "With spin–orbit coupling a gap in r²SCAN+rVV10 is usually too narrow, so it needn't be nearer the real one than the gap without."], "structure": {"cell": {"a": 12.556, "b": 7.213, "c": 7.55, "beta": 124.56}, "sites": [["Ba", "4i", 0.2472, 0, 0.7344], ["Pb", "2a", 0, 0, 0], ["U", "2d", 0, 0.5, 0.5], ["S", "4i", 0.2683, 0, 0.1671], ["S", "8j", 0.0604, 0.2569, 0.3284]], "relaxed_in": "r²SCAN+rVV10", "starting_structure": "a calculated one from the Alexandria database"}, "values": {"filled_shells": {"Ba 5p": {"electrons_per_atom": 6.0, "centre_eV": -12.6, "lower_mark_eV": -13.1, "upper_mark_eV": -11.5}, "Pb 6s": {"electrons_per_atom": 1.9, "centre_eV": -6.73, "lower_mark_eV": -10.7, "upper_mark_eV": -0.6}, "Pb 6p": {"electrons_per_atom": 1.6, "centre_eV": null, "lower_mark_eV": null, "upper_mark_eV": -2.0}, "U 6d": {"electrons_per_atom": 3.0, "centre_eV": null, "lower_mark_eV": null, "upper_mark_eV": -2.1}, "U 5f": {"electrons_per_atom": 2.8, "centre_eV": -1.52, "lower_mark_eV": -2.5, "upper_mark_eV": -0.5}, "S 3p": {"electrons_per_atom": 4.7, "centre_eV": -2.04, "lower_mark_eV": -3.6, "upper_mark_eV": -0.8}}, "shares_within_0.3_eV_of_the_valence_band_top_percent": {"S 3p": 63, "U 5f": 15, "Pb 6s": 13, "Ba 5d": 3, "U 6d": 1, "the rest": 4}, "shares_within_0.3_eV_of_the_conduction_band_bottom_percent": {"U 5f": 98, "Ba 5d": 1, "S 3p": 1, "the rest": 1}, "shares_of_the_highest_filled_state_percent": {"S 3p": 72, "Pb 6s": 17, "Ba 5d": 5, "the rest": 7}, "shares_of_the_lowest_empty_state_percent": {"U 5f": 99, "Ba 5d": 1, "the rest": 1}}, "ground_state": {"method": "r²SCAN+rVV10", "program": "our DFT code", "energy_above_hull_meV_per_atom": 27, "magnetic_order": "none"}, "notes_on_the_results": {"notes": ["Part of Pb 6p lies far down, among the s bands, which pull its lower mark down to −12.1 eV, and can pull its centre too, which comes out at −4.74 eV, so neither is given as a value.", "Part of U 6d lies far down, among the s bands, which pull its lower mark down to −12.3 eV, and can pull its centre too, which comes out at −4.80 eV, so neither is given as a value.", "The highest energy at which Ba 5p holds most of the states is −12.25 eV, with no empty range between that and the next filled states."]}, "run_times": {"this_property": ["Our DFT code, r²SCAN+rVV10 single point with density of states, 2 runs (10 atoms, 6×6×6 k-mesh, 11×11×11 k-mesh for the density of states): 40 s to 2.0 min each on 16 vCPUs.", "Of these, the runs added for the analysis of the shells (methods run: r²SCAN+rVV10) used 11 vCPU-minutes.", "Of these, the runs added for the analysis of the band edges (methods run: r²SCAN+rVV10) used 33 vCPU-minutes.", "A calculation may also rest on runs that weren't added for it."]}}